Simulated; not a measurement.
{"formula": "LiFeP3O9", "space_group": "P2_12_12_1", "property": "magnetic ground state among collinear orders", "method": {"name": "r²SCAN+U (U = 2.5 eV on Fe)", "program": "dft", "known_error": "On oxides and halides with a U in our tests, it told rightly whether a magnet has a net moment or is an antiferromagnet in 158 of 184, missed measured ordered moments by 0.3 μB on average, and gave an order to 10 of 11 that really have none. Its competing phases and elements may have used any of our builds. Put on one zero, their energies agreed within 0.13 meV per atom in nine of ten, but about one magnetic run in fifty ended in another state."}, "notes": ["The moments are spins alone, and a site's is that within a sphere whose radius is about 0.4 of its atom's shortest bond.", "In our tests on oxides, the gap in r²SCAN with a U missed measured ones by 0.5 eV on average, and was about as often too wide as too narrow."], "caution": "Some of these results are doubtful; see the notes after them.", "structure": {"cell": {"a": 8.352, "b": 8.65, "c": 8.751}, "sites": [["Li", "4a", 0.1542, 0.1239, 0.1151], ["Fe", "4a", 0.1266, 0.8562, 0.3404], ["P", "4a", 0.0308, 0.3214, 0.8165], ["P", "4a", 0.1856, 0.4773, 0.3126], ["P", "4a", 0.2009, 0.8086, 0.9373], ["O", "4a", 0.0378, 0.7725, 0.8459], ["O", "4a", 0.088, 0.6086, 0.3706], ["O", "4a", 0.102, 0.8749, 0.5835], ["O", "4a", 0.1194, 0.3836, 0.1829], ["O", "4a", 0.1352, 0.1946, 0.8769], ["O", "4a", 0.1409, 0.4638, 0.7641], ["O", "4a", 0.1589, 0.8641, 0.0927], ["O", "4a", 0.1912, 0.0952, 0.3403], ["O", "4a", 0.2276, 0.3631, 0.4513]], "relaxed_in": "r²SCAN+U (U = 2.5 eV on Fe)", "starting_structure": "a calculated one from the Materials Project"}, "values": {"magnetic_order": "ferromagnetic", "kind_of_order_is_decided_in_this_method": false, "net_moment_μB_per_formula_unit": 4.0, "magnetisation_T": 0.29, "site_moments_μB": {"Fe": 3.48}}, "ground_state": {"method": "r²SCAN+U", "program": "dft", "energy_above_hull_meV_per_atom": 0}, "notes_on_the_results": {"notes": ["The lowest orders that were compared lie within 1 meV per magnetic atom of each other, so in this method the crystal would order only below about 10 K, if at all, unless other pairs of spins couple more strongly.", "The magnetic order is undecided, since the lowest states are too close to rank with confidence. One of them has opposed spins and no net moment, and the values are for another.", "This is the lowest state found from 12 collinear starts. The gap depends on the order: in r²SCAN+U and on the same k-points, another state, with opposed spins and no net moment, has a gap that is 0.07 eV wider.", "The electrons with a U may settle in several states, and this is the lowest that a search found in this cell."]}}